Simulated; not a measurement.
{"formula": "MnCuAl2", "space_group": "P4/mmm", "property": "magnetic ground state among collinear orders", "method": {"name": "r²SCAN", "program": "dft", "known_error": "On metals of V to Ni other than oxides and halides in our tests, it told rightly whether a magnet has a net moment or is an antiferromagnet in 82 of 96, made strong magnets' net moments 14% too large on average, and gave moments to 13 of 22 that have no magnetic order. Its competing phases and elements may have used one too. Put on one zero, their energies agreed within 0.13 meV per atom in nine of ten, but about one magnetic run in fifty ended in another state."}, "notes": ["The moments are spins alone, and a site's is that within a sphere whose radius is about 0.4 of its atom's shortest bond.", "Plain r²SCAN's moments in the antiferromagnetic metals that we tested were about right where the measured ones are large, but 1 to 2 μB too high where those are about 2 μB or less. Plain r²SCAN also gives moments, small or large, to many metals that have no magnetic order."], "caution": "Some of these results are doubtful; see the notes after them.", "structure": {"cell": {"a": 2.811, "c": 6.75}, "sites": [["Mn", "1a", 0, 0, 0], ["Cu", "1b", 0, 0, 0.5], ["Al", "2h", 0.5, 0.5, 0.2576]], "relaxed_in": "r²SCAN", "starting_structure": "a calculated one from the Materials Project"}, "values": {"magnetic_order": "antiferromagnetic", "kind_of_order_is_decided_in_this_method": true, "net_moment_μB_per_formula_unit": 0.0, "site_moments_μB": {"Mn": [3.05, -3.05], "Al": [0.06, -0.06]}, "list_of_orders": [{"order": "the ground state's order (spins opposed in none of the Mn–Mn pairs at 2.81 Å, none at 3.97 Å and all at 6.75 Å)", "energy_meV_per_magnetic_atom": -18.4}, {"order": "spins opposed in none of the Mn–Mn pairs at 2.81 Å, none at 3.97 Å and half at 6.75 Å", "energy_meV_per_magnetic_atom": -10.0}, {"order": "parallel spins", "energy_meV_per_magnetic_atom": 0}, {"order": "spins opposed in half of the Mn–Mn pairs at 2.81 Å, half at 3.97 Å and none at 6.75 Å", "energy_meV_per_magnetic_atom": 104}, {"order": "spins opposed in all of the Mn–Mn pairs at 2.81 Å, none at 3.97 Å and all at 6.75 Å", "energy_meV_per_magnetic_atom": 269}]}, "ground_state": {"method": "r²SCAN", "program": "dft", "energy_above_hull_meV_per_atom": 0}, "notes_on_the_results": {"notes": ["By their coarse meshes of k-points, the list's energies can be several meV off.", "Spins are parallel out to 6.28 Å, and opposed in all of the Mn–Mn pairs at 6.75 Å and in all at 7.31 Å. The spins form alternating (001) layers, 6.7 Å apart.", "This is the lowest state found from eight collinear starts. The list's distances and energies, per Mn, are from rougher runs with fewer k-points, on the structure relaxed from parallel spins. With the full k-points, and relaxed only where that promised a gain, this state lies 22 meV per Mn below parallel spins. Relaxing this order promised next to no gain, so its structure is the one to which the parallel start relaxed. The list leaves out further states, from +152 up."]}}